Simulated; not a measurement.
{"formula": "RuPdZnAl", "space_group": "F-43m", "property": "optical response and colour of a metal", "method": {"name": "r²SCAN", "program": "dft", "known_error": "In our tests on 21 metals, its reflectance near 633 nm missed the measured one by 4 percentage points in the median, but by 19 to 28 in copper, TiN and AuAl₂, and in an earlier test by 38 in VN."}, "notes": ["The spectrum is that of independent particles, without local fields or spin–orbit coupling. The free electrons' damping isn't calculated, but taken as 0.1 eV. The transitions between bands are smeared by 0.1 eV, and their lifetimes, which would smooth peaks and dips, are left out.", "A reflectance is a flat surface's at normal incidence, and the colour is that of its mirror reflection in daylight. They and ε are means over polarisations. The film is free-standing and has that mean ε, and the sunlight is AM1.5G. The sphere is far smaller than the wavelength, and a value for a range is a mean over photon energy.", "The lowest plasmon is taken as the first energy at which ε₁ rises through zero with an ε₂ under 2, or under 5 if that zero is sharp. The strongest peak of energy loss can lie far higher. Over 8 eV ε₁ often grazes zero, so the plasmon can be many eV wide, and another zero could have counted. Its energy hasn't been tested against measurement."], "values": {"unscreened_plasma_energy_of_free_electrons_eV": 5.71, "lowest_plasmon_eV": 19.66, "interband_onset_eV": null, "reflectance_percent": {"450 nm": 48, "550 nm": 51, "633 nm": 49, "650 nm": 50}, "permittivity_at_633_nm": {"ε1": -0.07, "ε2": 15}, "interband_ε2": {"0.5 eV": 17, "0.75 eV": 17, "1 eV": 17, "1.25 eV": 20, "1.5 eV": 22, "2 eV": 14, "3 eV": 10, "5 eV": 4.9}, "plasmonic_quality_−ε1/ε2_at_633_nm": 0.0, "colour_CIELAB": {"L*": 76, "a*": -2, "b*": 2, "C*": 3}, "sunlight_absorbed_by_an_opaque_piece_percent": 43, "daylight_through_a_10_nm_film_percent": 28, "absorption_of_a_small_sphere_in_water_um2_per_um3": {"400 to 700 nm": 19, "700 to 1350 nm": 7.0}, "mean_interband_ε2_from_800_to_2500_nm": 18}, "structure": {"cell": {"a": 6.002}, "sites": [["Ru", "4a", 0, 0, 0], ["Pd", "4b", 0.5, 0.5, 0.5], ["Zn", "4c", 0.25, 0.25, 0.25], ["Al", "4d", 0.75, 0.75, 0.75]], "relaxed_in": "r²SCAN", "starting_structure": "a calculated one from the Alexandria database"}, "ground_state": {"method": "r²SCAN", "program": "dft", "energy_above_hull_meV_per_atom": 75, "magnetic_order": "none"}, "notes_on_the_results": {"notes": ["The mean ε₁ first rises through zero at 1.97 eV, but with an ε₂ of 15 that is too damped to count as a plasmon. The lowest zero that is sharp, or has little loss, is the plasmon at 19.66 eV.", "Up to 8 eV, the mean ε₂ of the transitions between bands has local peaks of 22 at 1.4 eV, 7.9 at 6.4 eV and 9.1 at 7.6 eV. It is already over 1 at 0.3 eV, the lowest energy that is looked at, so no onset is given. A clear window, in which it stays under 1 just above the plasmon, is looked for only where the plasmon lies under 5 eV.", "Between 0.5 and 5 eV, a small sphere of it in water absorbs with its most prominent peak at 4.80 eV, where its cross-section for each volume is 63 μm² per μm³ and ε is 0.30 + 5.5i. The sphere's plasmon needs ε₁ near −3.5 and a small ε₂."]}, "run_times": {"this_property": ["r²SCAN single point with independent-particle optics (4 atoms, 10×10×10 k-mesh, 53 bands, k·p interpolation between the k-points): 19 s on 4 vCPUs (AMD EPYC)."]}}